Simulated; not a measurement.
{"formula": "LaCu2ScO2Se2", "space_group": "P4mm", "property": "Raman spectrum", "method": {"name": "harmonic modes at Γ, from force constants, Born charges and Raman tensors by perturbation theory in r²SCAN, with Placzek's formula for a powder's areas at 532 nm and 300 K, off resonance", "program": "The DFT code, with our own scripts for the modes, their symmetries and their areas", "known_error": "In our tests on 40 insulators, half of 110 measured Raman lines were met within 1.4%, and nine in ten within 7%; the line of largest area was the one that is measured strongest in 8 of 10 crystals (whose spectra we took from memory), and no efficiency was set against a measured one."}, "notes": ["Strongest means of largest area. Widths aren't calculated, and a narrow line may stand taller.", "Only a few kinds of bond are examined in naming a mode's motion, so it may also stretch others.", "Copper's filled 3d levels lie too high in r²SCAN, which often makes the gap far too narrow, so the electrons' response may be several times too large.", "Stability away from Γ wasn't calculated.", "The remaining notes are on the crystal's structure and ground state.", "r²SCAN binds monovalent Cu in oxides too weakly against divalent Cu and the metal, by about 0.1 eV for each Cu atom in our test against measurement. So it makes Cu₂O unstable against CuO and Cu, though the real one is stable.", "r²SCAN puts Cu's and Ag's filled d levels too high, so such a compound's gap is typically 0.6 to 1.1 eV too narrow, and can close."], "caution": "Some of these results are doubtful; see the notes after them.", "structure": {"cell": {"a": 3.876, "c": 8.786}, "sites": [["La", "1a", 0, 0, 0], ["Cu", "2c", 0.5, 0, 0.3699], ["Sc", "1b", 0.5, 0.5, 0.7463], ["O", "2c", 0.5, 0, 0.8433], ["Se", "1a", 0, 0, 0.5428], ["Se", "1b", 0.5, 0.5, 0.1851]], "relaxed_in": "r²SCAN", "starting_structure": "a calculated one from the Open Quantum Materials Database"}, "values": {"lines_allowed_by_symmetry": 14, "strongest_line_cm-1": 71, "strongest_line_percent_of_area": 33, "strongest_line_efficiency_1e-9_per_cm_per_sr": 1500, "total_efficiency_1e-9_per_cm_per_sr": 4400, "lines": [{"frequency_cm-1": 39, "symmetry": "E", "area_percent_of_strongest": null, "kinetic_energy_and_motion": "Cu 28%, Se 27%, La 20%"}, {"frequency_cm-1": 71, "symmetry": "E", "area_percent_of_strongest": 100, "kinetic_energy_and_motion": "Cu 73%, Se 22%"}, {"frequency_cm-1": 96, "symmetry": "B1", "area_percent_of_strongest": 62, "kinetic_energy_and_motion": "Cu 100%"}, {"frequency_cm-1": 99, "symmetry": "A1", "area_percent_of_strongest": 3, "kinetic_energy_and_motion": "La 37%, Cu 33%"}, {"frequency_cm-1": 112, "symmetry": "E", "area_percent_of_strongest": 10, "kinetic_energy_and_motion": "Se 48%, Cu 30%, Sc 20%"}, {"frequency_cm-1": 153, "symmetry": "E", "area_percent_of_strongest": "<1", "kinetic_energy_and_motion": "Sc 40%, La 39%"}, {"frequency_cm-1": 157, "symmetry": "A1", "area_percent_of_strongest": 11, "kinetic_energy_and_motion": "Se 59%, Cu 36%"}, {"frequency_cm-1": 162, "symmetry": "E", "area_percent_of_strongest": 8, "kinetic_energy_and_motion": "Se 58%, Cu 36%"}, {"frequency_cm-1": 184, "symmetry": "A1", "area_percent_of_strongest": 36, "kinetic_energy_and_motion": "Se 92%"}, {"frequency_cm-1": 259, "symmetry": "A1", "area_percent_of_strongest": 37, "kinetic_energy_and_motion": "Sc 63%, La 30%"}, {"frequency_cm-1": 302, "symmetry": "E", "area_percent_of_strongest": 3, "kinetic_energy_and_motion": "O 86%; stretches Sc–O"}, {"frequency_cm-1": 324, "symmetry": "B1", "area_percent_of_strongest": 22, "kinetic_energy_and_motion": "O 100%"}, {"frequency_cm-1": 462, "symmetry": "A1", "area_percent_of_strongest": "<1", "kinetic_energy_and_motion": "O 84%"}, {"frequency_cm-1": 484, "symmetry": "E", "area_percent_of_strongest": 8, "kinetic_energy_and_motion": "O 100%"}], "optical_modes_by_where_symmetry_allows_them": {"Raman": "2B1", "Raman and infrared": "5A1 + 7E"}, "mean_electronic_permittivity": 8.15}, "ground_state": {"method": "r²SCAN", "program": "dft", "energy_above_hull_meV_per_atom": 101, "magnetic_order": "none"}, "notes_on_the_results": {"notes": ["Its lines under 50 cm⁻¹ aren't counted among the strongest, in the shares or in the efficiencies. They lie close to the laser's own line, and their areas go nearly as the inverse square of an unsure frequency. As calculated, and in percent of the strongest line above 50 cm⁻¹, the area is 167 at 39 cm⁻¹.", "For the three strongest lines above 50 cm⁻¹, the sites with at least 15% of the kinetic energy are: Cu (73%) and Se1 (17%) in the E line at 71 cm⁻¹; Cu (100%) in the B1 line at 96 cm⁻¹; Sc (63%) and La (30%) in the A1 line at 259 cm⁻¹. An element's sites are numbered in the structure's order.", "With a least direct gap of only 1.41 eV in r²SCAN, the Raman strengths are rough, and in our test a gap of 1.2 eV gave ZnO the wrong strongest line. They grow fast as a gap narrows, so any error in the gap shows in them, and a laser of 2.33 eV that is near the real gap, or above it, gives other strengths, by resonance.", "Polar modes are given at their transverse frequencies, with only the Raman area that is scattered within about 15 cm⁻¹ of those. Their longitudinal and oblique waves scatter at other frequencies, up to 566 cm⁻¹, and are left out of the lines, the total and the shares.", "The remaining notes are on the crystal's structure and ground state.", "In a separate calculation of its elastic constants at 0 K, a strain lowered the structure's energy, so it came out mechanically unstable. These values are for it undistorted."]}, "run_times": {"this_property": ["r²SCAN DFPT Γ-point phonons, permittivity and Born charges with their ground state (8 atoms, 192 k-points, further k-points of its own for the field's response): 74 s on 16 vCPUs (Intel Xeon).", "r²SCAN DFPT Γ-point phonons with their ground state (8 atoms, 648 k-points): 54 s on 16 vCPUs (AMD EPYC).", "r²SCAN DFPT Raman tensors and χ⁽²⁾ with their ground state (8 atoms, 108 k-points, 500-point k-mesh for the density and further k-points of its own for the field's response): 3.4 min on 16 vCPUs (Intel Xeon).", "Together these used 89 vCPU-minutes."]}}